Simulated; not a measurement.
{"formula": "La3NbO7", "space_group": "Pnma", "property": "refractive index and optical absorption", "method": {"name": "r²SCAN by independent particles, moved to HSE06's gap, without excitons, local fields, phonons or spin–orbit coupling", "program": "dft", "known_error": "In our tests on 54 crystals with direct gaps over 1.2 eV, it missed the refractive index measured below the gap by 3% on average, while Abbe numbers were about a quarter too high, and absorption near the edge was often only half the measured."}, "notes": ["r²SCAN misplaces the f levels of La, so the transitions from or to them are unreliable.", "The onsets share the error of HSE06's gap. In our tests on 35 oxides of early transition metals to which it gave over 4 eV, HSE06's gap was always wider than the measured one, mostly an edge of absorption, by 1.0 eV on average.", "The remaining notes are on the crystal's structure and ground state.", "In a wide-gap oxide of Ti, V, Nb, Ta, Mo or W, the gap in r²SCAN is typically 0 to 15% below the measured edge of absorption, by our tests."], "values": {"refractive_index_at_long_wavelengths": 2.08, "electronic_permittivity": 4.32, "refractive_index_at_589_nm": 2.13, "refractive_index_at_589_nm_by_polarisation": {"along a": 2.1, "along b": 2.16, "along c": 2.12}, "birefringence_at_long_wavelengths": 0.046, "birefringence_at_589_nm": 0.051, "abbe_number": 31, "onset_of_direct_absorption_at_1_per_μm_eV": 4.74, "onset_above_band_gap_eV": 0.26, "onset_of_direct_absorption_at_10_per_μm_eV": 5.07, "direct_absorption_at_589_nm_per_μm": 0, "efficiency_of_an_ideal_solar_cell_0.5_μm_thick_by_direct_absorption_percent": 0.0}, "structure": {"cell": {"a": 7.763, "b": 11.172, "c": 7.681}, "sites": [["La", "4c", 0.0077, 0.25, 0.2191], ["La", "8d", 0.2491, 0.524, 0.0488], ["Nb", "4c", 0.506, 0.25, 0.752], ["O", "4c", 0.246, 0.25, 0.6804], ["O", "8d", 0.0332, 0.1291, 0.9472], ["O", "8d", 0.0399, 0.6189, 0.4108], ["O", "8d", 0.2534, 0.1187, 0.2745]], "relaxed_in": "r²SCAN", "starting_structure": "a measured one from the Crystallography Open Database"}, "ground_state": {"method": "r²SCAN", "program": "dft", "energy_above_hull_meV_per_atom": 0, "magnetic_order": "none"}, "notes_on_the_results": {"notes": ["Every transition is moved up by 1.02 eV, which makes the least direct gap 4.48 eV, as in HSE06. That is also its band gap.", "The transition across r²SCAN's least direct gap, at Γ, is weak: its Kane energy 2|p|²/m is 0.04 eV, as a mean over polarisations (0.00 along a, 0.00 along b and 0.12 along c). The first transition at that point whose mean Kane energy is 1 eV or more lies 0.57 eV higher.", "Some polarisation reaches 1 per μm at 4.69 eV, and at 4.83 eV all of them do, a spread of 0.14 eV. By axis, it is first reached at 4.74 eV along a, 4.83 eV along b and 4.69 eV along c.", "Up to 11 eV, the mean ε₂, smoothed, has peaks of 4.5 at 6.1 eV, 5.0 at 7.4 eV and 6.5 at 10.7 eV."]}, "run_times": {"this_property": ["HSE06 single point with band energies (44 atoms, 8 k-points, bands at 1 k-point): 44 s on 16 vCPUs (AMD EPYC).", "r²SCAN single point with independent-particle optics, 2 runs (44 atoms, 24 k-points): 31 s (1 k-point for the optics, 235 empty bands) and 16 min (303 empty bands) on 16 vCPUs (AMD EPYC).", "Together these used 4.7 vCPU-hours."]}}